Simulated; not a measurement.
{"property": "core-level binding energies and their shifts (XPS)", "surface": "hydroxylated wurtzite ZnO(0001), with 5.6 bridging OH per nm²", "species": "What this step leaves on the surface.", "step": "First ligand exchange, on hydroxylated wurtzite ZnO(0001), with 5.6 bridging OH per nm²: WF₆ binds at O–H and loses F as HF", "equation": "O–H* + WF₆ → O–WF₅* + HF", "notation": "A star marks what is bound to the surface.", "molecules": ["WF₆, tungsten hexafluoride", "HF, hydrogen fluoride"], "structure_from": "r²SCAN+rVV10 in our DFT code relaxed it, after a search with a learned potential. In that functional the step's energy is -1.74 eV, where a negative one is downhill. That doesn't show that the step occurs, and the product may have lower forms.", "series": ["Core levels after a step on several surfaces: WF₆ binds at X–H and loses F as HF, changing the surface"], "slab": "The slab was cut from the bulk crystal, with 4 bilayers, of which the lowest 2 are held. It has one OH for every two top Zn, at places that were sought with the learned potential PET-MAD and ranked in r²SCAN+rVV10. Its back has H on half of the O, which fills its bands. Here its cell has 54 O, 48 Zn, 11 H, W and 5 F in all, on 1.08 nm², which makes 0.92 of the added species per nm². The slab is undoped, so the field of the crystal's spontaneous polarisation isn't screened by carriers.", "definition": "A binding energy is the energy that takes one electron out of that atom's core shell, with the other electrons relaxed and the nuclei held, as in the main line of an X-ray photoelectron spectrum (XPS). It counts from the clean face's vacuum level, with the substrate's own lines held where they are on the clean face, as spectra are aligned in practice. A measured spectrum counts from the sample's Fermi level, and so lies several eV lower, so it's the distances between the lines here, the substrate's included, that compare with one. A shift is this line less the other, so that a positive one is a higher binding energy. Its initial-state part is the change in the depth of the shell's Kohn–Sham level without a hole, and its final-state part is the rest, which is negative where the hole is better screened. Satellites, multiplets and vibrations are left out.", "method": "Plane-wave PAW DFT in VASP 6.6.1, in r²SCAN, HSE06 and PBEsol, all on that one structure, with a cutoff of 450 eV, real-space projectors, Gaussian smearing of 0.05 eV, the Γ point, and the Coulomb kernel cut off across the vacuum. The PAW files are O, Zn, H, W_sv_GW and F. Each energy is the difference of two self-consistent total energies, with and without the hole (ΔSCF). The hole is spherical and has no spin, and the rest of the core is frozen. The runs have no spin. The electron leaves the slab. Our own classical correction turns the thin slab, with a hole in every cell, into a thick solid with one hole. It treats the hole as a charge in a layered dielectric (after Komsa and Pasquarello, Phys. Rev. Lett. 110, 095505, 2013), whose permittivity is the slab's own answer to a field in r²SCAN. With a hole the bands' fillings are held, with few or no empty bands, so VASP's warnings of too few bands and of their order are expected. The energy is minimised until a step gains under 3 meV, or for at most 16 steps (twice, if those still gain over 30), in PBEsol from the ground state's orbitals, and then in each other functional from the last one's. That aims at the state which grows out of the ground state, though where the hole pulls an empty level down, electrons can drift into it. Charges are Bader's, from critic2, and count the hole's own. They're only a rough guide to a shift, since a hole makes its atom's basin swell, and the border between two atoms of one element moves easily. So a species' gain of Bader electrons overstates what the hole draws from the slab, most of all where its atom is bonded to the surface. A bond here is a distance within about 0.4 Å of the sum of two covalent radii.", "scale": "The calculation gives only differences, so each functional is made to match one measured line of each element, which no shift depends on: W 4f7/2 at 31.4 eV from the Fermi level in tungsten (as given by the X-Ray Data Booklet), with HSE06 made to match r²SCAN on a smaller cell of it; F 1s at 694.31 eV in HF gas (as given by Beach, 1985); O 1s at 539.9 eV in H2O gas (as given by Ozaki et al., 2016); Zn 2p3/2 at 1021.8 eV from the Fermi level in zinc (as given by the X-Ray Data Booklet), with HSE06 made to match r²SCAN on ZnMe2 gas instead. ", "known_errors": "Our lab check was on OH, water and small molecules on oxides, half of them on TiO₂. r²SCAN missed 14 measured shifts between two lines of one element in one sample by 0.30 eV on average, or 11% of their mean size (HSE06 by 0.31 eV and PBEsol by 0.29 eV), and by 1.1 at most, and had the right sign in 14 of the 14 of 0.2 eV or more. It missed 4 distances between lines of unlike elements by 0.34 eV on average, or 0.16% (HSE06 by 0.26 eV and PBEsol by 0.53 eV), and by 0.5 at most. That met our own marks. It had no case like this one, with such a species on this sort of substrate, so these values' errors may be larger. A transition metal's own line in a compound is less sure: r²SCAN missed 6 measured shifts of Ti, Cr, Fe and Co between gases by 0.45 eV on average, or 18% (HSE06 by 0.30 eV). The scale of W and Zn is set in a metallic crystal, and carries over to other materials less well. On such scales r²SCAN's binding energies of gases were off from measurements by -0.1 to +0.1 eV for Sn, -1.2 to -0.3 eV for Ti, -1.1 to -0.3 eV for Cr, +0.3 to +0.4 eV for Fe and +0.2 to +0.9 eV for Co (at most 0.3%), and no other element was tested. A distance between such a line and another element's has that error too, and shifts between like compounds should be surer. On the molecules by which we chose the PAW files, r²SCAN's shifts differed on average from those of all-electron PySCF, whose whole core relaxes, by 0.07 eV for W (1%; 4 molecules; 0.03 eV in the final-state part alone), 0.03 eV for F (3%; 8 molecules; 0.01 eV in the final-state part alone), 0.03 eV for O (2%; 8 molecules; 0.05 eV in the final-state part alone) and 0.14 eV for Zn (6%; 3 molecules; 0.29 eV in the final-state part alone). In tests on a few insulators and semiconductors, a line moved by 0.03 eV on average and 0.16 at most with the holes twice as far apart, at the same coverage (21 holes, in PBEsol); by 0.03 eV on average and 0.10 at most with a thicker slab (9 holes, in PBEsol); by 0.01 eV on average and 0.08 at most with a finer k-mesh (15 holes, in PBEsol); by 0.03 eV on average and 0.13 at most with a cutoff of 600 eV and exact projectors (9 holes, in r²SCAN). Between our thin slabs of one compound, the distance of the substrate's own lines from each other varies by up to about 0.4 eV (0.7 in SrTiO₃). No shift of a surface species from a free molecule was checked against measurements, and such a one also has the error of the face's vacuum level. The lines are for this coverage, and include the field of the species in the other cells. In three PBEsol tests outside metals, a quarter of the coverage moved a line by 0.14 to 0.37 eV, or 14 to 27% of the species' change to the vacuum level. A line also depends on its structure: bonds 0.02 Å shorter moved one molecule's Hf 4f by 0.22 eV.", "doubts_on_the_structure": ["Each line's atom is described by its bonds in the structure that was used."], "substrate": {"about": "Its own lines are of a hole on one atom near the clean slab's middle, which is only 5 Å under its outermost atoms, moved by their initial-state shifts to the mean of that element's atoms there.", "doubt": "This polar slab has a field of its own, which tilted the inner levels by about 0.14 eV a bilayer in a PBEsol test of one ending. That lowers the top's lines against the substrate's own by roughly 0.2 eV, which isn't taken out, and can be most of a shift.", "binding_energy_eV": {"Zn 2p3/2": {"r²SCAN": 1024.07, "HSE06": 1024.06, "PBEsol": 1024.09}, "O 1s": {"r²SCAN": 533.28, "HSE06": 533.11, "PBEsol": 533.52}}, "standard_deviation_of_those_atoms'_levels_in_r²SCAN_eV": {"Zn": 0.13, "O": 0.07}, "electronic_permittivity_in_the_slab's_middle_in_r²SCAN": 4.5, "change_of_the_vacuum_level_from_the_clean_face's_in_r²SCAN_eV": 2.75}, "lines": [{"line": "W 4f7/2", "atom": "W1", "which_is": "W in F5W, bonded to 5 F, and to 2 O of the surface", "atoms_like_it_with_itself": 1, "bond_lengths_ang": {"F": [1.87, 1.89, 1.91, 1.93, 2.08], "surface O": [1.77, 2.12]}, "height_over_the_clean_face's_outermost_heavy_atom_ang": 1.7, "doubt": "Its energy was slow to settle, probably as electrons drifted into a level that the hole pulls down. So every functional's value may include some or all of that transfer, and a measured line may be split, or lie higher. The functionals differ by over 1 eV, which is far more than usual.", "binding_energy_eV": {"r²SCAN": 39.3, "HSE06": 39.78, "PBEsol": 38.77}, "shifts": [{"from": "free WF6's W bonded to 6 F", "eV": {"r²SCAN": -6.57, "HSE06": -6.66, "PBEsol": -6.41}, "initial-state_part_in_r²SCAN_eV": -4.65, "final-state_part_in_r²SCAN_eV": -1.92}], "in_r²SCAN": {"bader_charge_without_and_with_the_hole_e": [3.28, 3.12], "species'_gain_of_bader_electrons_with_the_hole": 0.59, "correction_for_the_hole's_images_already_included_eV": 3.24}}, {"line": "F 1s", "atom": "F2", "which_is": "F in F5W, bonded to W, and to Zn of the surface", "atoms_like_it_with_itself": 1, "bond_lengths_ang": {"W": [2.08], "surface Zn": [1.99]}, "height_over_the_clean_face's_outermost_heavy_atom_ang": 0.3, "binding_energy_eV": {"r²SCAN": 687.66, "HSE06": 687.59, "PBEsol": 687.64}, "shifts": [{"from": "free WF6's F bonded to W", "eV": {"r²SCAN": -5.74, "HSE06": -5.86, "PBEsol": -5.7}, "initial-state_part_in_r²SCAN_eV": -4.31, "final-state_part_in_r²SCAN_eV": -1.43}], "in_r²SCAN": {"bader_charge_without_and_with_the_hole_e": [-0.73, -0.03], "species'_gain_of_bader_electrons_with_the_hole": 0.2, "correction_for_the_hole's_images_already_included_eV": 3.12}}, {"line": "F 1s", "atom": "F3", "which_is": "F in F5W, bonded to W", "atoms_like_it_with_itself": 4, "bond_lengths_ang": {"W": [1.89]}, "height_over_the_clean_face's_outermost_heavy_atom_ang": 2.7, "doubt": "Its energy was slow to settle, probably as electrons drifted into a level that the hole pulls down. So every functional's value may include some or all of that transfer, and a measured line may be split, or lie higher. ", "binding_energy_eV": {"r²SCAN": 687.31, "HSE06": 687.32, "PBEsol": 687.31}, "shifts": [{"from": "free WF6's F bonded to W", "eV": {"r²SCAN": -6.08, "HSE06": -6.13, "PBEsol": -6.03}, "initial-state_part_in_r²SCAN_eV": -4.81, "final-state_part_in_r²SCAN_eV": -1.27}], "in_r²SCAN": {"bader_charge_without_and_with_the_hole_e": [-0.64, 0.04], "species'_gain_of_bader_electrons_with_the_hole": 0.32, "range_of_the_like_atoms'_initial-state_shifts_from_this_one_eV": [-0.13, 0.13], "correction_for_the_hole's_images_already_included_eV": 3.42}}, {"line": "O 1s", "atom": "O4", "which_is": "surface O bonded to H and Zn, and to W of the species", "atoms_like_it_with_itself": 1, "bond_lengths_ang": {"H": [0.96], "Zn": [1.96], "species W": [2.12]}, "height_over_the_clean_face's_outermost_heavy_atom_ang": 0.8, "doubt": "Its energy was slow to settle, probably as electrons drifted into a level that the hole pulls down. So every functional's value may include some or all of that transfer, and a measured line may be split, or lie higher. ", "binding_energy_eV": {"r²SCAN": 534.69, "HSE06": 534.7, "PBEsol": 534.71}, "shifts": [{"from": "the substrate's own line", "eV": {"r²SCAN": 1.41, "HSE06": 1.58, "PBEsol": 1.18}, "initial-state_part_in_r²SCAN_eV": 0.18, "final-state_part_in_r²SCAN_eV": 1.23}], "in_r²SCAN": {"bader_charge_without_and_with_the_hole_e": [-1.24, -0.8], "correction_for_the_hole's_images_already_included_eV": 3.19}}, {"line": "Zn 2p3/2", "atom": "Zn5", "which_is": "surface Zn bonded to 3 O, and to F of the species", "atoms_like_it_with_itself": 1, "bond_lengths_ang": {"O": [1.91, 1.94, 1.96], "species F": [1.99]}, "height_over_the_clean_face's_outermost_heavy_atom_ang": -1.5, "binding_energy_eV": {"r²SCAN": 1024.21, "HSE06": 1024.26, "PBEsol": 1024.18}, "shifts": [{"from": "the substrate's own line", "eV": {"r²SCAN": 0.14, "HSE06": 0.2, "PBEsol": 0.09}, "initial-state_part_in_r²SCAN_eV": -0.08, "final-state_part_in_r²SCAN_eV": 0.22}], "in_r²SCAN": {"bader_charge_without_and_with_the_hole_e": [1.31, 1.91], "correction_for_the_hole's_images_already_included_eV": 2.88}}, {"line": "O 1s", "atom": "O6", "which_is": "surface O bonded to Zn, and to W of the species", "atoms_like_it_with_itself": 1, "bond_lengths_ang": {"Zn": [1.95], "species W": [1.77]}, "height_over_the_clean_face's_outermost_heavy_atom_ang": 0.5, "doubt": "Its energy was slow to settle, probably as electrons drifted into a level that the hole pulls down. So every functional's value may include some or all of that transfer, and a measured line may be split, or lie higher. ", "binding_energy_eV": {"r²SCAN": 533.84, "HSE06": 533.88, "PBEsol": 533.89}, "shifts": [{"from": "the substrate's own line", "eV": {"r²SCAN": 0.57, "HSE06": 0.76, "PBEsol": 0.36}, "initial-state_part_in_r²SCAN_eV": 0.25, "final-state_part_in_r²SCAN_eV": 0.32}], "in_r²SCAN": {"bader_charge_without_and_with_the_hole_e": [-1.03, -0.66], "correction_for_the_hole's_images_already_included_eV": 3.24}}, {"line": "Zn 2p3/2", "atom": "Zn7", "which_is": "surface Zn bonded to 4 O", "atoms_like_it_with_itself": 3, "bond_lengths_ang": {"O": [1.97, 1.99, 2.01, 2.07]}, "height_over_the_clean_face's_outermost_heavy_atom_ang": -1.2, "binding_energy_eV": {"r²SCAN": 1024.62, "HSE06": 1024.69, "PBEsol": 1024.56}, "shifts": [{"from": "the substrate's own line", "eV": {"r²SCAN": 0.55, "HSE06": 0.63, "PBEsol": 0.47}, "initial-state_part_in_r²SCAN_eV": 0.27, "final-state_part_in_r²SCAN_eV": 0.28}], "in_r²SCAN": {"bader_charge_without_and_with_the_hole_e": [1.31, 1.88], "range_of_the_like_atoms'_initial-state_shifts_from_this_one_eV": [-0.26, 0.15], "correction_for_the_hole's_images_already_included_eV": 2.86}}], "agreement_of_the_functionals": {"shifts_whose_sign_they_agree_on": 6, "shifts_whose_sign_they_disagree_on": 0, "other_shifts_within_0.1_eV_of_zero_in_one_or_more": 1, "their_mean_span": "0.23 eV, or 8% of the shifts' mean size"}, "clean_face's_top_atoms'_binding_energies_in_r²SCAN_eV": ["O bonded to H and 3 Zn, 0.0 Å deep: 534.63", "Zn bonded to 5 O, 1.1 Å deep: 1024.53", "Zn bonded to 4 O, 1.4 Å deep: 1024.38", "O bonded to 4 Zn, 1.7 Å deep: 533.29", "O bonded to 4 Zn, 2.1 Å deep: 533.06"], "structure": {"about": "In Å, with z along the outward normal. The atoms with lines are numbered, and the rest of the species and the slab's nearest atoms follow.", "cell_ang": [[11.174, 0.0, 0.0], [-5.587, 9.677, 0.0], [0.0, 0.0, 24.0]], "atoms": ["W1 0.00 0.00 0.00", "F2 0.28 1.45 -1.46", "F3 0.75 1.42 1.00", "O4 1.91 -0.12 -0.92", "Zn5 -0.72 1.50 -3.18", "O6 -0.55 -1.17 -1.21", "Zn7 2.01 3.30 -2.95", "F -1.08 -0.55 1.42", "F -1.63 1.00 -0.23", "F 1.07 -1.26 0.96", "H 2.38 -0.80 -0.43", "O -2.60 1.50 -3.53", "O 0.24 3.07 -3.79", "Zn -0.74 -1.61 -3.10", "O 0.30 -0.08 -3.75", "Zn 2.06 -0.04 -2.88", "O 3.02 1.64 -3.40", "O 3.11 4.89 -3.48", "O 1.02 4.66 -1.74", "H 0.92 4.46 -0.81", "Zn -0.58 4.69 -3.06", "Zn -2.58 1.53 -5.50", "O -0.75 1.53 -6.27", "H -4.62 1.57 -0.76", "Zn 0.24 -0.07 -5.69", "Zn 3.05 4.81 -5.48", "Zn -3.66 -3.24 -2.83", "O -2.63 -1.64 -3.54", "Zn 0.23 3.14 -5.72", "O 3.02 -1.76 -3.39", "Zn 3.03 1.57 -5.44", "O 2.15 3.18 -6.17", "O 0.23 -3.16 -3.74", "Zn -3.65 3.11 -2.82"]}, "run_times": ["the ground state of a slab in VASP, in PBEsol and then r²SCAN and then HSE06, with its answer to a field (119 atoms): 2,758 s on 16 vCPUs (Intel Xeon).", "a core hole of a slab in VASP, in PBEsol and then r²SCAN and then HSE06, 7 runs (119 atoms): 1,597 to 2,496 s each on 16 vCPUs (AMD EPYC, Intel Xeon)."]}